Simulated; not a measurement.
{"formula": "AgIn2", "space_group": "I4/mcm", "property": "relaxed structure and formation energy", "method": {"name": "r²SCAN", "program": "dft", "known_error": "On alloys and other crystals with few anions or none in our tests, it missed measured formation enthalpies by 0.05 eV per atom and volumes by 1.5% on average."}, "notes": ["A learned potential took the relaxation's first steps, and DFT finished it. No distortion of lower symmetry was looked for, except any that an order of spins or orbitals brings, so the crystal may be unstable against one.", "The hull is built from a list of measured and predicted phases of these elements, in the same method. Most of those were relaxed by a learned potential and then loosely by DFT, which in a few left the potential's cell as it was.", "In our tests the cohesive energies of 22 transition metals missed by 0.4 eV per atom on average, and a compound carries its elements' errors in proportion.", "The states at the Fermi level are averaged over about 0.1 eV.", "The formation energy is relative to fcc Ag and tetragonal In.", "A real form can lie above another if it is made at high pressure or temperature. DFT can also misrank two forms, as r²SCAN puts rutile above anatase, and hcp Co above bcc.", "The relaxed crystal is itself among the listed phases, one from the Materials Project."], "structure": {"cell": {"a": 6.896, "c": 5.656}, "sites": [["Ag", "4a", 0, 0, 0.25], ["In", "8h", 0.1548, 0.6548, 0]], "relaxed_in": "r²SCAN", "before_relaxation": {"source": "a measured one from the Crystallography Open Database", "space_group": "I4/mcm", "cell": {"a": 6.881, "c": 5.62}, "sites": [["Ag", "4a", 0, 0, 0.25], ["In", "8h", 0.1563, 0.6563, 0]]}}, "values": {"formation_energy_eV_per_atom": -0.046, "energy_above_hull_meV_per_atom": 19, "cohesive_energy_eV_per_atom": 2.6, "band_gap_eV": 0.0, "states_at_fermi_level_per_eV_per_atom": 0.38, "unenhanced_sommerfeld_coefficient_mJ_per_K2_per_mol_of_atoms": 0.89, "density_g_per_cm3": 8.33, "volume_Å3_per_atom": 22.41, "magnetic_order": "none", "dimensions_of_bonding": 3, "is_polar": false, "nearest_neighbours_Å": {"Ag–Ag": 2.83, "Ag–In": 2.97}, "neighbours": {"Ag": "2 Ag at 2.83 Å and 8 In at 2.97 Å", "In": "4 Ag at 2.97 Å and 7 In (1 at 3.02, 2 at 3.38 and 4 at 3.54 Å)"}, "lowest_mixture_of_other_formulas": [{"formula": "AgIn3", "space_group": "Pm-3m", "share_of_atoms": 0.754, "formation_energy_eV_per_atom": -0.043, "structure_is_by_analogy": true}, {"formula": "Ag10In7", "space_group": "C2/m", "share_of_atoms": 0.246, "formation_energy_eV_per_atom": -0.057, "structure_is_by_analogy": true}], "energy_above_that_mixture_meV_per_atom": 0}, "measured": ["Measured at an unlisted temperature: a = 6.881 Å and c = 5.620 Å (Havinga et al., Journal of the Less Common Metals, 1972; COD 1509415). The relaxed volume is 1.1% larger. In the measured cell, the relaxed fractional coordinates put every atom within 0.02 Å of its measured place.", "Measured: band gap 0 eV (C16, a metal, no gap).", "Measured: volume 22.17 Å³/atom (diffraction)."], "notes_on_the_results": {"notes": ["The crystal lies 19 meV per atom above another structure of this formula, one built by analogy with a form of AuIn₂, in space group Fm-3m. That structure has a formation energy of −0.066 eV per atom and 24.2 Å³ per atom, and is listed with 3 atoms in its primitive cell. On its own mesh of k-points, that structure's gap is zero in r²SCAN.", "No lower state came from starting with parallel spins."]}, "run_times": {"relaxation_and_ground_state": ["r²SCAN single point, 5 runs (6 atoms): from 6 s (256 k-points, light settings) to 31 s (4×4×4 k-mesh, spin-polarised) on 4 vCPUs, summing to 88 s.", "r²SCAN relaxation (6 atoms, 7×7×7 k-mesh, 5 steps): 31 s on 4 vCPUs (AMD EPYC).", "r²SCAN relaxation (6 atoms, 9×9×9 k-mesh, 4 steps): 15 s on 16 vCPUs (AMD EPYC).", "r²SCAN single point with band energies (6 atoms, 7×7×7 k-mesh, bands at 150 k-points): 15 s on 4 vCPUs (AMD EPYC).", "Together these used 13 vCPU-minutes."]}}